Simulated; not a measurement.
{"formula": "CaAuSn", "space_group": "F-43m", "property": "a calculation that gave no result", "of": {"calculation": "a search for hops in a learned potential", "settings": {"ion": "Au", "by": "vacancy"}}, "method": {"name": "a search for hops in a learned potential, for the crystal as relaxed in r²SCAN", "program": "UPET 0.3.1, and the DFT code"}, "structure": {"cell": {"a": 6.785}, "sites": [["Ca", "4a", 0, 0, 0], ["Au", "4c", 0.25, 0.25, 0.25], ["Sn", "4b", 0.5, 0.5, 0.5]], "relaxed_in": "r²SCAN", "starting_structure": "a calculated one from the Open Quantum Materials Database"}, "ground_state": {"method": "r²SCAN", "program": "dft", "energy_above_hull_meV_per_atom": 90, "magnetic_order": "none"}, "notes_on_the_results": {"notes": ["No barrier is given for Au by vacancies, since the lowest path that was found between Au's own sites needs a hop of 6.79 Å, while Sn's lie 2.94 Å from them, so that a cycle of jumps through those, which isn't tried, may be lower. So DFT had no sound path to calculate. The search ran in the learned potential PET-MAD, in a supercell of 48 atoms that repeats every 11.8 Å, with the crystal's lattice held. The vacancy and its saddles were then relaxed again in a cell of 192 atoms (19.2 Å), whose energies are given. Energies are counted from the vacancy's lowest form. The hops are one of 6.79 Å along ⟨100⟩, with its saddle at 1.41 eV; one of 4.80 Å along ⟨110⟩, at 1.50 eV. As the potential relaxes them, without DFT, the hops that it followed to a saddle cross the crystal in all three directions at 1.41 eV, which fails a check and may be far off. That figure doesn't count as a value. Every barrier, place, length and energy here, but the perfect crystal's, comes from structures that the learned potential relaxed and DFT didn't. Within one search, any second potential only recalculates the energies, with no atom moved, and its figures aren't given here.", "The remaining notes are on the crystal's structure and ground state.", "The crystal lies 90 meV per atom above another structure of this formula, a measured one (COD 1510063) in space group Pnma."]}, "run_times": {"this_calculation": ["The learned potential PET-MAD, relaxations and nudged elastic bands for a vacancy's hops, then single points of the smaller cell in PET-OMat (47 atoms, at least 2 paths, minima and saddles relaxed again with 191 atoms): 4.1 min on 16 vCPUs (AMD EPYC)."]}}